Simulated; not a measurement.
{"formula": "Mn3(PO4)2", "space_group": "P-1", "property": "altermagnetism and spin splitting", "method": {"name": "r²SCAN+U (U = 1.7 eV on Mn)", "program": "dft", "known_error": "Its classing of a given order agreed with a second analysis for all 137 antiferromagnets in our tests, so it is as sure as the calculated order and structure."}, "notes": ["These values belong to the calculated collinear order, which may well not be the real one, and another order would have others.", "The remaining notes are on the crystal's structure and ground state.", "In our tests on oxides of divalent Mn or Ni, the gap in r²SCAN with a U was mostly too narrow, by up to 1.8 eV.", "r²SCAN+U can choose the wrong magnetic order, or give one to a crystal that really has none."], "caution": "The crystal's structure or ground state is in some doubt; see the notes after the results.", "values": {"is_altermagnet": false, "largest_spin_moment_within_a_sphere_μB": 4.21}, "structure": {"cell": {"a": 5.089, "b": 5.285, "c": 6.606, "alpha": 74.77, "beta": 86.2, "gamma": 66.81}, "sites": [["Mn", "1a", 0, 0, 0], ["Mn", "2i", 0.2877, 0.248, 0.3094], ["P", "2i", 0.3573, 0.3681, 0.7809], ["O", "2i", 0.1517, 0.6767, 0.6917], ["O", "2i", 0.2477, 0.2356, 0.9889], ["O", "2i", 0.3416, 0.6393, 0.1813], ["O", "2i", 0.3821, 0.179, 0.6312]], "relaxed_in": "r²SCAN+U (U = 1.7 eV on Mn)", "starting_structure": "a calculated one from the Open Quantum Materials Database"}, "ground_state": {"method": "r²SCAN+U", "program": "dft", "energy_above_hull_meV_per_atom": 17, "magnetic_order": "antiferromagnetic", "kind_of_order_is_decided_in_this_method": false}, "notes_on_the_results": {"notes": ["In the calculated order, spins are opposed in all of the Mn2–Mn2 pairs at 3.27 Å and in all of the Mn1–Mn2 pairs at 3.37 Å. An element's sites are numbered as they come in the structure. The real crystal's pattern can be another.", "It isn't an altermagnet, since a translation takes one spin's atoms to the other's, which makes the two spins' bands the same at every k-point. None of the orders that were searched is one.", "The remaining notes are on the crystal's structure and ground state.", "The crystal lies 17 meV per atom above another structure of this formula, a measured one (COD 1535059) in space group P2_1/c.", "The magnetic order is undecided, since the lowest states are too close to rank with confidence.", "The gap depends on the order: in r²SCAN+U and on the same k-points, another state, with a net moment of 5.0 μB per formula unit, has a gap that is 0.44 eV narrower."]}}